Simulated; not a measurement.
{"material": "amorphous Ge₄₄Se₄₄Te₁₂", "nominal_atomic_percent": {"Ge": 44.0, "Se": 44.0, "Te": 12.0}, "how_its_cells_were_made": "A learned potential (a NEP) cooled 6 melts of about 100 atoms (starting temperature 1200 K) at 0.7 K/ps, under 0.3 GPa, and another, PET-MAD, annealed them. VASP, in r²SCAN+rVV10 without spin, then relaxed each glass's atoms and volume at 0 K. The melts were cooled under a load, which was chosen to bring six trial glasses near their measured densities. So fast a quench leaves more disorder than a real glass has, and the composition may really crystallise or unmix.", "cell": "Number 3 of 6. One cell's values scatter about the glass's.", "atoms_in_the_cell": {"Ge": 44, "Se": 44, "Te": 12}, "structure": {"method": "A learned potential's quench, last relaxed in r²SCAN+rVV10 by our DFT code.", "cubic_cell_side_angstrom": 14.068, "positions_angstrom": {"Ge": [[11.7, 3.53, 2.9], [11.4, 9.42, 11.18], [8.06, 7.28, 4.63], [6.41, 6.07, 12.87], [11.65, 11.75, 0.07], [10.98, 2.18, 9.66], [6.09, 1.1, 12.02], [10.24, 6.71, 0.12], [13.79, 10.79, 3.37], [1.42, 10.09, 6.73], [5.39, 8.57, 6.05], [11.49, 10.79, 2.38], [9.67, 2.83, 13.52], [7.09, 11.07, 1.33], [5.25, 4.4, 6.09], [11.33, 14.06, 3.28], [0.57, 13.13, 3.32], [7.82, 3.86, 10.22], [4.65, 8.11, 13.05], [2.4, 13.55, 8.39], [1.33, 4.84, 1.66], [9.1, 9.73, 7.02], [7.81, 1.89, 3.85], [13.26, 5.45, 6.46], [12.97, 7.0, 3.2], [1.36, 2.95, 8.39], [13.52, 13.22, 9.81], [10.33, 12.57, 9.98], [8.17, 1.91, 7.24], [4.51, 11.87, 13.02], [12.75, 3.06, 11.12], [5.03, 0.49, 6.06], [4.22, 3.59, 14.0], [7.27, 8.56, 1.98], [2.96, 1.9, 3.11], [11.96, 0.15, 0.71], [13.71, 10.47, 13.6], [6.21, 13.34, 9.33], [6.56, 8.16, 8.25], [11.43, 6.05, 9.53], [1.37, 7.58, 4.02], [6.65, 0.15, 0.26], [2.4, 9.58, 11.07], [3.66, 6.25, 7.8]], "Se": [[5.45, 6.6, 9.58], [3.96, 1.46, 0.97], [8.78, 4.74, 12.36], [10.03, 10.64, 12.7], [11.98, 10.71, 9.28], [2.68, 4.65, 9.36], [11.59, 5.39, 4.69], [2.91, 6.29, 2.55], [0.3, 13.66, 1.02], [13.23, 3.32, 7.43], [7.59, 10.14, 8.99], [8.87, 0.97, 0.84], [13.24, 0.31, 4.72], [13.24, 5.7, 1.17], [7.1, 12.0, 13.14], [13.18, 8.48, 12.38], [5.77, 5.03, 0.96], [2.01, 4.32, 13.52], [10.31, 1.91, 4.44], [0.84, 2.94, 3.05], [0.78, 12.3, 6.97], [7.57, 0.07, 5.65], [2.21, 1.45, 6.78], [4.89, 2.93, 4.09], [4.95, 3.23, 11.78], [8.53, 7.21, 7.22], [4.79, 9.97, 11.31], [5.6, 6.62, 4.64], [11.89, 13.71, 11.6], [2.29, 7.72, 12.53], [9.96, 7.57, 10.61], [2.86, 13.69, 3.87], [6.32, 13.07, 2.39], [13.3, 5.36, 10.79], [10.1, 12.05, 3.88], [10.03, 4.24, 8.66], [7.68, 3.9, 5.69], [12.27, 7.26, 7.67], [1.4, 5.79, 5.78], [7.95, 7.86, 13.79], [13.49, 9.53, 5.44], [12.09, 3.01, 13.42], [7.29, 9.76, 5.05], [4.37, 13.63, 11.13]], "Te": [[4.75, 9.53, 1.34], [5.64, 1.9, 8.38], [8.89, 1.42, 11.03], [1.69, 8.44, 8.8], [0.88, 1.68, 10.69], [4.58, 12.16, 7.54], [1.31, 11.77, 12.0], [3.34, 9.74, 4.93], [10.65, 8.29, 2.6], [9.44, 4.6, 1.76], [1.01, 9.44, 1.52], [11.51, 0.23, 7.99]]}}, "density": {"method": "The volume that VASP's r²SCAN+rVV10 gave after the learned potential's quench.", "known_error": "It was about 4% under the measured density in 32 chalcogenide glasses and films.", "g_per_cm3": 4.89}, "thermal_conductivity": {"method": "Calculated by the harmonic theory of Allen and Feldman, in r²SCAN+rVV10 without spin, by our plane-wave PAW DFT code. That relaxed the cell's atoms again at its volume, to 0.003 eV/Å, and found its force constants by perturbation theory, at 300 eV and Γ. They were interpolated to 4×4×4 wavevectors, with the long-ranged forces of the Born charges. A mode's diffusivity sums its couplings to the others by the heat flux, and we gave that sum's delta function a Gaussian's standard deviation of 0.38 meV, which is four spacings of the lower half of the modes. The modes have Bose–Einstein statistics, and the structure is frozen at every temperature. Anharmonicity, the long free paths of sound waves, any electrons' heat and a film's interfaces are left out.", "known_error": "It usually reads low, and it failed its check on changes. For about 35 chalcogenide glasses and films at room temperature, it gave a median of about 0.75 of the measured value, and 0.6 to 1.15 for eight in ten. Most bulk selenides read about 0.7, as did Ge₂Sb₂Te₅, the best-measured film, while one laboratory's films and two Te-rich glasses mostly read high. It followed the changes among bulk Ge–Ga–Se glasses, but among like tellurides it did worse than assuming none. Other temperatures are unchecked, and many such glasses soften or crystallise below 600 K.", "at_300_k_w_per_m_k": 0.176, "along_x_y_and_z_at_300_k_w_per_m_k": [0.172, 0.194, 0.163], "by_temperature_w_per_m_k": {"100 K": 0.158, "150 K": 0.168, "200 K": 0.173, "250 K": 0.175, "300 K": 0.176, "400 K": 0.177, "500 K": 0.178, "600 K": 0.178}}, "dielectric_response": {"method": "Perturbation theory in r²SCAN+rVV10 by our DFT code, on one shifted k-point, with the ions' part from the harmonic modes at Γ. One soft mode can dominate that part in a cell.", "known_error": "These weren't checked against measurements, and defect levels in a quenched cell's gap can inflate them. In 99 chalcogenide cells the electronic constant was a median 6% above that of a method in VASP, and the static one 9%. In this cell, the program warned that the k-points may be too few for this response.", "electronic_dielectric_constant": 12.0, "static_dielectric_constant": 24.2, "mean_born_charges_e": {"Ge": 2.31, "Se": -1.88, "Te": -1.57}}, "run_times": ["r²SCAN+rVV10 relaxation, perturbation theory with a field and Allen–Feldman sums in our DFT code (100 atoms): 857 s on 16 vCPUs (AMD EPYC)."]}